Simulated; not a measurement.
{"formula": "NiTeF2", "space_group": "R-3m", "property": "magnetic ground state among collinear orders", "method": {"name": "r²SCAN+U+rVV10 (U = 2.4 eV on Ni)", "program": "dft", "known_error": "On oxides and halides with a U in our tests, it told rightly whether a magnet has a net moment or is an antiferromagnet in 158 of 184, missed measured ordered moments by 0.3 μB on average, and gave an order to 10 of 11 that really have none. Its competing phases and elements may have used any of our builds. Put on one zero, their energies agreed within 0.13 meV per atom in nine of ten, but about one magnetic run in fifty ended in another state."}, "notes": ["The moments are spins alone, and a site's is that within a sphere whose radius is about 0.4 of its atom's shortest bond.", "The values with spin–orbit coupling rest on a further run, with no atom moved and the spins started along c. All the others leave it out.", "The polarisation is averaged over about 0.1 eV.", "Moments that are too large can reverse the polarisation's sign, as they do in iron."], "caution": "Some of these results are doubtful; see the notes after them.", "structure": {"cell": {"a": 3.098, "c": 26.896}, "sites": [["Ni", "3a", 0, 0, 0], ["Te", "3b", 0, 0, 0.5], ["F", "6c", 0, 0, 0.3687]], "relaxed_in": "r²SCAN+U+rVV10 (U = 2.4 eV on Ni)", "starting_structure": "a calculated one from the Alexandria database"}, "values": {"magnetic_order": "ferromagnetic", "kind_of_order_is_decided_in_this_method": false, "net_moment_μB_per_formula_unit": 2.0, "magnetisation_T": 0.31, "site_moments_μB": {"Ni": 1.75, "F": 0.09}, "spin_polarisation_at_fermi_level_percent": 1, "with_spin_orbit": {"sizes_of_spin_moments_μB": {"Ni": 1.75}, "net_spin_moment_μB_per_formula_unit": 1.91}, "without_it_on_the_same_k_points": {"sizes_of_spin_moments_μB": {"Ni": 1.75}, "net_spin_moment_μB_per_formula_unit": 1.89}, "list_of_orders": [{"order": "parallel spins", "energy_meV_per_magnetic_atom": 0}, {"order": "spins opposed in 1/3 of the Ni–Ni pairs at 3.10 Å, 2/3 at 5.37 Å and 1/6 at 9.14 Å", "energy_meV_per_magnetic_atom": 0.5}, {"order": "spins opposed in none of the Ni–Ni pairs at 3.10 Å, none at 5.37 Å and all at 9.14 Å", "energy_meV_per_magnetic_atom": 1.1}, {"order": "spins opposed in 2/3 of the Ni–Ni pairs at 3.10 Å, 1/3 at 5.37 Å and 1/3 at 9.14 Å", "energy_meV_per_magnetic_atom": 1.5}]}, "ground_state": {"method": "r²SCAN+U+rVV10", "program": "dft", "energy_above_hull_meV_per_atom": 240}, "notes_on_the_results": {"notes": ["By their coarse meshes of k-points, the list's energies can be several meV off.", "In a separate calculation of its elastic constants at 0 K, a strain lowered the structure's energy, so it came out mechanically unstable. These values are for it undistorted.", "The magnetic order is undecided, since the lowest states are too close to rank with confidence. One of them has opposed spins and no net moment, and the values are for another.", "This is the lowest state found from seven collinear starts. The list's distances and energies, per Ni, are from rougher runs with fewer k-points, on the structure relaxed from parallel spins. With the two compared states relaxed and with the full k-points, the best other state (spins opposed in none of the pairs at 3.10 Å, none at 5.37 Å and all at 9.14 Å) lies within 0.1 meV per Ni of it. The list leaves out further states, from +1.8 up.", "The electrons with a U may settle in several states, and this is the lowest that a search found in this cell.", "The crystal comes out as a metal with its U, which suits insulators: a U favours moments, and an order of charges or orbitals that would open a gap can be missed."]}}